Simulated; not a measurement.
{"series": "Exchange of Me in MoCpMe(CO)3 with a co-reactant, in the gas", "what_changes": "the co-reactant", "about": "These values are gathered from the members' own records, and the series may have further members that aren't given here. A pair of members is compared in the methods that have both. The methods disagree on it if two put it in opposite orders, each by more than any stated margin, and it's otherwise too close to tell if one is within that margin. Signs are counted likewise. A percentage is null where the mean size is within the margin. Agreement between methods doesn't show that they're right.", "quantities": [{"quantity": "the reaction's enthalpy at 298 K, in kJ/mol", "methods_and_checks": ["Single points, in Gaussian bases, on PBE0-D3(BJ) structures, with shared vibrational and spin–orbit terms. CCSD(T) is in a triple-zeta basis, with MP2's correction to quadruple zeta. A member may never have been made. The check that follows covers only the members that are marked as within it. On 30 measured exchange enthalpies (nearly all the mean, per ligand, of replacing all of a centre's halides, methyls or hydrides with HF or water), ωB97M-V is off by a mean of 5 kJ/mol (11%), and passes the marks that were set beforehand."], "members": [{"member": "H2, which leaves H on the centre and gives H–Me", "ωB97M-V": -94.9, "PBE0-D3(BJ)": -99.0, "r²SCAN-D4": -92.7, "ωB97M(2)": -91.0, "CCSD(T)": -89.0}, {"member": "SiH4, which leaves H on the centre and gives SiH3–Me", "ωB97M-V": -78.2, "PBE0-D3(BJ)": -81.9, "r²SCAN-D4": -77.3, "ωB97M(2)": -72.7, "CCSD(T)": -71.3}, {"member": "NH3, which leaves NH2 on the centre and gives H–Me", "ωB97M-V": -2.9, "PBE0-D3(BJ)": -3.3, "r²SCAN-D4": -13.3, "ωB97M(2)": -3.5, "CCSD(T)": -2.6}], "agreement": {"margin": 4.0, "all methods": {"on_each_member's_sign": {"agree": 2, "disagree": 0, "too_close_to_tell": 1}, "on_each_pair's_order": {"agree": 3, "disagree": 0}}, "PBE0-D3(BJ) against ωB97M-V": {"on_each_member's_sign": {"agree": 2, "disagree": 0, "too_close_to_tell": 1}, "on_each_pair's_order": {"agree": 3, "disagree": 0}, "mean_difference": -2.73, "mean_absolute_difference_as_percent_of_the_mean_size": 4.7, "mean_absolute_difference_in_changes_between_members_as_percent_of_their_mean_size": 4.0}, "r²SCAN-D4 against ωB97M-V": {"on_each_member's_sign": {"agree": 2, "disagree": 0, "too_close_to_tell": 1}, "on_each_pair's_order": {"agree": 3, "disagree": 0}, "mean_difference": -2.43, "mean_absolute_difference_as_percent_of_the_mean_size": 7.7, "mean_absolute_difference_in_changes_between_members_as_percent_of_their_mean_size": 13.7}, "ωB97M(2) against ωB97M-V": {"on_each_member's_sign": {"agree": 2, "disagree": 0, "too_close_to_tell": 1}, "on_each_pair's_order": {"agree": 3, "disagree": 0}, "mean_difference": 2.93, "mean_absolute_difference_as_percent_of_the_mean_size": 5.7, "mean_absolute_difference_in_changes_between_members_as_percent_of_their_mean_size": 6.6}, "CCSD(T) against ωB97M-V": {"on_each_member's_sign": {"agree": 2, "disagree": 0, "too_close_to_tell": 1}, "on_each_pair's_order": {"agree": 3, "disagree": 0}, "mean_difference": 4.37, "mean_absolute_difference_as_percent_of_the_mean_size": 7.4, "mean_absolute_difference_in_changes_between_members_as_percent_of_their_mean_size": 7.2}}}, {"quantity": "the saddle point's enthalpy over the separate reactants at 298 K, in kJ/mol", "methods_and_checks": ["Single points, in Gaussian bases, on PBE0-D3(BJ) structures, with shared vibrational and spin–orbit terms. CCSD(T) is in a triple-zeta basis, with MP2's correction to quadruple zeta. A member may never have been made. The check that follows covers only the members that are marked as within it. A check on 9 measured activation energies (of β-hydride elimination from alkyls of B, Al and Ga, and of the decay of SiH4, Si2H6 and GeH4) missed its marks, as only 5 gave a saddle in PBE0. With ωB97M-V added for such saddles, 9 of the same cases give one, and ωB97M-V is off by a mean of 10 kJ/mol (6.3%), and most on Si2H6, whose saddle lies under its products. Its changes between like molecules are 83% off, and too few are clear for a verdict. Any complex of the two reactants isn't calculated here. Where a Lewis acid meets a base such as NH3 or H2O, the barrier from their complex can be higher by 100 kJ/mol or more."], "members": [{"member": "H2, which leaves H on the centre and gives H–Me", "note": "Oxidative addition followed by reductive elimination, a common path on a centre with d electrons to spare, wasn't searched.", "ωB97M-V": 200.5, "PBE0-D3(BJ)": 184.4, "r²SCAN-D4": 181.0, "ωB97M(2)": 204.6, "CCSD(T)": 201.8}, {"member": "SiH4, which leaves H on the centre and gives SiH3–Me", "note": "Oxidative addition followed by reductive elimination, a common path on a centre with d electrons to spare, wasn't searched.", "ωB97M-V": 198.5, "PBE0-D3(BJ)": 180.9, "r²SCAN-D4": 181.4, "ωB97M(2)": 204.6, "CCSD(T)": 203.2}, {"member": "NH3, which leaves NH2 on the centre and gives H–Me", "ωB97M-V": 233.9, "PBE0-D3(BJ)": 220.6, "r²SCAN-D4": 207.6, "ωB97M(2)": 238.1, "CCSD(T)": 235.3}], "agreement": {"margin": 4.0, "all methods": {"on_each_member's_sign": {"agree": 3, "disagree": 0}, "on_each_pair's_order": {"agree": 2, "disagree": 0, "too_close_to_tell": 1}}, "PBE0-D3(BJ) against ωB97M-V": {"on_each_member's_sign": {"agree": 3, "disagree": 0}, "on_each_pair's_order": {"agree": 2, "disagree": 0, "too_close_to_tell": 1}, "mean_difference": -15.7, "mean_absolute_difference_as_percent_of_the_mean_size": 7.4, "mean_absolute_difference_in_changes_between_members_as_percent_of_their_mean_size": 12.1}, "r²SCAN-D4 against ωB97M-V": {"on_each_member's_sign": {"agree": 3, "disagree": 0}, "on_each_pair's_order": {"agree": 2, "disagree": 0, "too_close_to_tell": 1}, "mean_difference": -21.0, "mean_absolute_difference_as_percent_of_the_mean_size": 9.9, "mean_absolute_difference_in_changes_between_members_as_percent_of_their_mean_size": 26.0}, "ωB97M(2) against ωB97M-V": {"on_each_member's_sign": {"agree": 3, "disagree": 0}, "on_each_pair's_order": {"agree": 2, "disagree": 0, "too_close_to_tell": 1}, "mean_difference": 4.8, "mean_absolute_difference_as_percent_of_the_mean_size": 2.3, "mean_absolute_difference_in_changes_between_members_as_percent_of_their_mean_size": 5.6}, "CCSD(T) against ωB97M-V": {"on_each_member's_sign": {"agree": 3, "disagree": 0}, "on_each_pair's_order": {"agree": 2, "disagree": 0, "too_close_to_tell": 1}, "mean_difference": 2.47, "mean_absolute_difference_as_percent_of_the_mean_size": 1.2, "mean_absolute_difference_in_changes_between_members_as_percent_of_their_mean_size": 9.6}}}]}